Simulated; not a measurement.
{"material": "amorphous Ge₄₂Se₅₈", "family": "selector and phase-change alloys", "design": {"base": "Se", "second": "Ge", "second_percent": 42, "third": null, "third_percent": 0, "fourth": null, "fourth_percent": 0}, "nominal_atomic_percent": {"Ge": 42.0, "Se": 58.0}, "method": "One cell of this glass, which learned potentials quenched from the melt and DFT then relaxed. One cell's values scatter about the glass's. The melts were cooled under a load, which was chosen to bring six trial glasses near their measured densities. So fast a quench leaves more disorder than a real glass has, and the composition may really crystallise or unmix. VASP then calculated the cells in r²SCAN+rVV10 at one k-point, without spin. A cell counts as relaxed if no force is over 0.15 eV/Å. A learned potential proposes how the ions follow a strain or a field, and directions in which it slides are pinned. That can leave one cell's modulus a fifth too high. The moduli are Voigt's averages, an upper bound. Neighbours are counted within 0.4 Å of the sum of their covalent radii but not across four-membered rings, and their means are over the atoms. The mean bond length averages each kind of bond's median. The formation energy is from the elements' crystals and molecules, whose runs had their own cutoff and k-meshes, with no correction. The electrons' responses are plain r²SCAN's. The spectrum is of independent electrons on a finer mesh, with the empty bands raised by HSE06's shift. Tauc's line is fitted where α is 100,000 to 400,000 per cm. The index is at 1550 nm, from that spectrum alone. The index leaves out the defects' absorption, below the Tauc gap or under 0.25 eV in r²SCAN. A nearly gapless cell's index can be a fifth from the others'.", "check_against_measurements": {"summary": "Against measurements on chalcogenide films and glasses, this method's mean error, and its root-mean-square error in a change, were: density 3% low and 4% (32 cases, and 1 with no value); Young's modulus 14% low and 20% (32 cases); index 7% high and 11% (18 cases); dielectric constant κ 4% high and 24% (8 cases, and 2 with no value); Tauc gap 22% low and 29% (27 cases). Over amorphous materials of all sorts, they were 1% high and 2% for 50 bond lengths, and 1% high and 13% for 53 coordination numbers. Between like materials the Tauc gap did no better than predicting no change. There were too few cases to judge dielectric constant κ. No formation energy or thermal conductivity was compared.", "properties": {"density": {"bar": "met", "least_change_taken_as_resolved": "10%"}, "Young's modulus": {"bar": "missed, with an error in a change of 20%, against a bar of 13% and 44% for predicting no change", "least_change_taken_as_resolved": "22%"}, "refractive index": {"bar": "missed, with an error in a change of 11%, against a bar of 3.5% and 22% for predicting no change", "least_change_taken_as_resolved": "13%"}, "mean bond length": {"bar": "missed, with an error in a change of 2.7% among films, against a bar of 2% and 22% for predicting no change", "least_change_taken_as_resolved": "4%"}, "mean coordination number": {"bar": "missed, with an error in a change of 13% (15% among films), against a bar of 10% and 69% for predicting no change", "least_change_taken_as_resolved": "17%"}}, "failed": {"Tauc gap, between like materials": "an error in a change of 29%, against a bar of 9% and 24% for predicting no change"}}, "atoms_in_the_cell": {"Ge": 42, "Se": 58}, "density_g_per_cm3": 4.504, "youngs_modulus_gpa": 20.897, "mean_coordination": 2.84, "mean_bond_length_angstrom": 2.425, "formation_energy_ev_per_atom": -0.171, "static_dielectric_constant": 12.914, "refractive_index": 2.82, "tauc_gap_ev": 1.363, "bulk_modulus_gpa": 15.997, "shear_modulus_gpa": 8.148, "electronic_dielectric_constant": 7.564, "hse06_gap_between_levels_at_gamma_ev": 1.626, "failures": [], "structure_from_the_learned_potential": {"cubic_cell_side_angstrom": 14.041, "positions_angstrom": {"Ge": [[2.583, 0.719, 4.462], [7.211, 2.883, 7.591], [10.221, 13.493, 13.375], [13.449, 6.329, 12.078], [10.377, 1.412, 9.381], [2.802, 3.46, 12.286], [2.357, 8.348, 11.374], [13.659, 2.21, 11.403], [8.603, 11.681, 10.597], [9.727, 12.95, 3.867], [0.587, 13.169, 0.713], [13.769, 4.436, 0.96], [3.799, 11.979, 5.483], [4.711, 8.697, 8.619], [4.207, 6.024, 3.015], [13.829, 7.327, 6.035], [5.905, 5.334, 9.561], [9.905, 9.444, 0.162], [1.631, 4.265, 4.852], [6.574, 9.364, 13.763], [13.263, 10.506, 13.428], [11.033, 12.92, 1.681], [8.103, 4.657, 4.786], [3.081, 0.157, 8.009], [6.292, 4.214, 1.009], [2.916, 0.182, 0.767], [11.238, 5.305, 3.324], [11.063, 12.294, 7.091], [11.175, 4.633, 9.777], [0.466, 11.114, 7.143], [2.861, 13.96, 11.452], [7.292, 11.424, 5.034], [0.853, 5.68, 2.883], [3.145, 10.746, 13.977], [7.251, 6.236, 6.497], [7.235, 8.062, 10.908], [7.623, 5.603, 2.587], [7.887, 1.83, 0.131], [6.203, 1.453, 10.441], [13.29, 8.515, 9.287], [11.405, 1.706, 13.17], [7.272, 9.464, 8.119]], "Se": [[13.122, 14.037, 2.324], [7.354, 13.359, 3.685], [7.18, 3.771, 12.91], [4.134, 5.134, 0.798], [0.846, 5.355, 6.821], [9.701, 6.491, 1.884], [1.109, 10.782, 1.244], [1.36, 7.117, 13.176], [13.345, 12.86, 6.185], [7.788, 13.738, 13.212], [1.028, 2.054, 5.643], [8.411, 8.237, 6.35], [12.045, 5.542, 13.789], [12.985, 7.056, 3.664], [4.344, 8.797, 0.45], [7.237, 2.529, 5.258], [9.991, 2.778, 11.315], [2.866, 11.579, 7.703], [4.774, 13.53, 9.798], [4.533, 12.473, 0.774], [4.02, 4.325, 4.695], [13.681, 4.597, 10.423], [5.041, 2.981, 8.621], [1.155, 9.252, 5.748], [2.376, 7.513, 3.089], [1.972, 2.011, 10.316], [6.425, 10.376, 11.585], [9.258, 9.532, 9.544], [6.374, 2.034, 1.943], [2.355, 10.722, 11.692], [10.477, 0.247, 5.66], [1.442, 7.619, 9.302], [9.965, 2.291, 1.071], [13.5, 10.851, 9.293], [8.042, 0.905, 8.592], [8.277, 4.899, 8.368], [12.001, 7.979, 11.195], [6.161, 7.329, 3.35], [11.645, 2.864, 8.073], [9.465, 10.618, 4.491], [0.793, 2.651, 13.664], [10.394, 4.716, 5.426], [7.185, 11.787, 7.377], [4.499, 7.413, 10.872], [3.054, 1.85, 2.466], [11.755, 10.611, 1.572], [13.516, 12.939, 12.726], [10.357, 11.27, 12.373], [1.979, 12.507, 4.055], [4.618, 0.221, 5.83], [12.529, 3.372, 2.713], [7.584, 7.302, 13.257], [11.987, 7.675, 7.464], [4.13, 1.446, 13.075], [5.014, 6.438, 7.453], [5.182, 10.301, 4.551], [7.925, 10.452, 1.28], [11.199, 13.316, 9.545]]}}, "structure_relaxed_by_dft": {"cubic_cell_side_angstrom": 14.117, "positions_angstrom": {"Ge": [[2.62, 0.747, 4.342], [7.322, 2.979, 7.734], [10.416, 13.516, 13.418], [13.341, 6.122, 12.341], [10.429, 1.388, 9.309], [2.57, 3.869, 11.422], [2.319, 8.038, 11.67], [13.913, 2.111, 10.726], [8.86, 12.116, 10.533], [9.87, 12.99, 3.747], [0.669, 13.028, 0.933], [13.813, 4.024, 1.19], [3.804, 12.151, 5.586], [5.013, 8.716, 9.434], [4.099, 5.992, 3.023], [13.746, 7.212, 6.207], [5.874, 5.311, 9.787], [9.988, 9.434, 0.041], [1.432, 4.291, 4.759], [6.591, 9.469, 13.778], [13.488, 10.393, 13.529], [11.201, 12.887, 1.625], [7.998, 4.856, 4.971], [2.883, 0.06, 8.503], [6.461, 4.29, 1.041], [2.814, 0.089, 0.548], [11.176, 5.551, 3.618], [11.089, 12.147, 7.0], [11.21, 4.589, 9.788], [0.593, 10.9, 7.304], [2.631, 0.66, 12.197], [7.347, 11.688, 4.907], [0.57, 5.772, 2.863], [3.165, 10.629, 0.022], [7.211, 6.416, 6.714], [7.181, 8.847, 10.773], [7.588, 5.731, 2.735], [8.209, 1.906, 0.111], [6.037, 1.487, 10.649], [13.413, 8.389, 9.539], [11.73, 1.58, 13.038], [7.131, 9.79, 7.828]], "Se": [[13.218, 13.952, 2.441], [7.546, 13.595, 3.549], [7.65, 4.0, 13.124], [4.243, 5.068, 0.829], [0.516, 5.127, 6.819], [9.675, 6.656, 2.085], [1.149, 10.587, 1.369], [1.155, 6.95, 13.453], [13.442, 12.541, 6.239], [7.98, 13.877, 13.277], [0.9, 2.012, 5.372], [8.412, 8.366, 6.263], [12.016, 5.212, 14.02], [12.915, 7.294, 3.879], [4.485, 8.765, 0.595], [7.226, 2.691, 5.382], [10.111, 2.668, 11.319], [3.008, 11.303, 7.703], [4.847, 13.622, 9.788], [4.489, 12.471, 0.65], [3.847, 4.391, 4.77], [13.667, 4.682, 10.427], [5.134, 3.061, 8.71], [1.276, 8.902, 6.139], [2.288, 7.494, 2.995], [1.961, 2.431, 9.4], [6.273, 10.855, 11.863], [9.086, 9.749, 9.493], [6.622, 2.084, 1.873], [2.3, 10.432, 11.889], [10.794, 0.078, 5.556], [1.481, 7.464, 9.534], [10.37, 2.123, 0.981], [13.633, 10.73, 9.448], [8.283, 0.944, 8.408], [8.342, 5.037, 8.504], [12.026, 7.894, 11.41], [6.0, 7.354, 3.49], [11.817, 2.809, 8.086], [9.444, 10.671, 4.367], [0.991, 2.487, 12.901], [10.263, 5.081, 5.72], [7.37, 12.141, 7.211], [4.428, 7.026, 11.462], [3.118, 1.757, 2.271], [11.807, 10.535, 1.524], [13.712, 12.826, 12.955], [10.436, 11.312, 12.346], [2.021, 12.578, 4.085], [4.483, 0.32, 5.903], [12.376, 3.599, 3.188], [7.772, 7.625, 12.783], [12.009, 7.615, 7.75], [4.413, 2.402, 12.403], [5.049, 6.703, 7.796], [5.252, 10.573, 4.526], [8.021, 10.303, 1.303], [11.164, 13.275, 9.524]]}}, "run_times": ["melt and quench on a learned NEP in LAMMPS, and an anneal on PET-MAD-S 1.6, 6 runs (100 atoms): 879 to 1,271 s each on 4 vCPUs (AMD EPYC).", "r²SCAN+rVV10 relaxation in VASP, 6 runs (100 atoms): 599 to 1,491 s each on 16 vCPUs (AMD EPYC, Intel Xeon).", "r²SCAN response to a field in VASP, 4 runs (100 atoms): 952 to 1,137 s each on 16 vCPUs (Intel Xeon).", "r²SCAN+rVV10 force constants in VASP, 4 runs (100 atoms): 426 to 960 s each on 16 vCPUs (AMD EPYC, Intel Xeon).", "r²SCAN+rVV10 elastic constants in VASP, 6 runs (100 atoms): 595 to 1,159 s each on 16 vCPUs (AMD EPYC, Intel Xeon).", "HSE06 levels in VASP, 4 runs (100 atoms): 144 to 221 s each on 16 vCPUs (AMD EPYC, Intel Xeon).", "r²SCAN optical spectrum in VASP, 4 runs (100 atoms): 330 to 411 s each on 16 vCPUs (Intel Xeon)."]}